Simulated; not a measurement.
{"formula": "Tl3Mn2VF9", "space_group": "P-3m1", "property": "Bader charges", "method": {"name": "r²SCAN+U (U = 1.7 eV on Mn and 1 eV on V), with Bader's analysis of the density", "program": "our DFT code", "known_error": "In our tests on over 100 crystals, our DFT code's and VASP's mean charges of an element differed by 0.01 e in the median, and by about 0.3 e at most, in perchlorates, where our DFT code's match a calculation with all the electrons."}, "notes": ["A Bader charge is not an oxidation state: in a salt it's usually smaller, and in an alloy it also counts how the atoms share the space.", "Our own script averages the atoms' charges, and gives any maximum of the density on a bond between two like atoms of a non-metal or metalloid to those atoms.", "The values leave out spin–orbit coupling.", "The remaining notes are on the crystal's structure and ground state.", "In our tests on five chlorides and bromides, the gap in r²SCAN with a U was up to 1.5 eV too narrow. We have tested no fluoride, whose gap may be several eV too narrow.", "With spin–orbit coupling a gap in r²SCAN+U is usually too narrow, so it needn't be nearer the real one than the gap without.", "r²SCAN+U can choose the wrong magnetic order, or give one to a crystal that really has none."], "caution": "The crystal's structure or ground state is in some doubt; see the notes after the results.", "values": {"mean_charges_e": {"Tl": 0.88, "Mn": 1.65, "V": 1.62, "F": -0.84}, "mean_basin_volumes_Å3": {"Tl": 25.5, "Mn": 9.6, "V": 10.1, "F": 13.4}}, "structure": {"cell": {"a": 5.976, "c": 7.318}, "sites": [["Tl", "1a", 0, 0, 0], ["Tl", "2d", "1/3", "2/3", 0.3349], ["Mn", "2d", "1/3", "2/3", 0.8321], ["V", "1b", 0, 0, 0.5], ["F", "3e", 0.5, 0, 0], ["F", "6i", 0.1656, 0.8344, 0.6648]], "relaxed_in": "r²SCAN+U (U = 1.7 eV on Mn and 1 eV on V)", "starting_structure": "a calculated one from the Alexandria database"}, "ground_state": {"method": "r²SCAN+U", "program": "our DFT code", "energy_above_hull_meV_per_atom": 1, "magnetic_order": "ferrimagnetic", "kind_of_order_is_decided_in_this_method": false}, "notes_on_the_results": {"notes": ["The remaining notes are on the crystal's structure and ground state.", "The magnetic order is undecided, since the lowest states are too close to rank with confidence."]}, "run_times": {"this_property": ["Our DFT code, r²SCAN+U single point with Bader charges (15 atoms, 288 k-points, spin-polarised): 30 s on 16 vCPUs (AMD EPYC)."]}}